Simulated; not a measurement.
{"formula": "NiSi2", "space_group": "Fm-3m", "property": "pair of antisites", "of": {"defect": "Ni and Si on each other's sites", "charge": 0}, "method": {"name": "r²SCAN supercell, relaxed in a fixed cell", "program": "dft", "known_error": "It wasn't checked against measurement; in seven tests a larger cell changed it by up to 0.34 eV, and may change it by more where the two atoms aren't neighbours or leave their sites."}, "notes": ["Two nearby atoms of unlike elements, from among Ni and Si, were exchanged in a supercell of 48 atoms that repeats every 9.3 Å, and all atoms were relaxed in the fixed cell."], "values": {"energy_to_exchange_two_nearby_atoms_eV": 1.89}, "structure": {"cell": {"a": 5.384}, "sites": [["Ni", "4a", 0, 0, 0], ["Si", "8c", 0.25, 0.25, 0.25]], "relaxed_in": "r²SCAN", "starting_structure": "a measured one from the Crystallography Open Database"}, "ground_state": {"method": "r²SCAN", "program": "dft", "energy_above_hull_meV_per_atom": 0, "magnetic_order": "none"}, "notes_on_the_results": {"notes": ["The pair is Ni–Si (2.33 Å), whose exchange takes 1.89 eV.", "The mean distance to the atoms that were nearest to each site goes from 2.33 to 2.40 Å with Si on Ni's site and from 2.33 to 2.45 Å with Ni on Si's site.", "A learned potential (PET-OMat) gave DFT its first guess, and found no other low minimum by pushing the atoms around this pair, leaving aside any in which it goes back."]}, "run_times": {"this_property": ["The learned potential PET-OMat, relaxations of a supercell with an antisite pair (48 atoms, 1 defect position): 23 s on 16 vCPUs (AMD EPYC).", "r²SCAN relaxation in a fixed cell, 2 runs (48 atoms, 3×3×3 k-mesh): 77 s (5 steps) and 2.9 min (4 steps) on 16 vCPUs.", "r²SCAN single point, 3 runs (48 atoms): from 51 s (3×3×3 k-mesh, spin-polarised) to 78 s (7×7×7 k-mesh) on 16 vCPUs (AMD EPYC), summing to 3.2 min.", "r²SCAN single point, 2 runs (3 atoms): 1 s (432 k-points) and 3 s (5,488 k-points) on 4 vCPUs (AMD EPYC).", "Together these used 2.1 vCPU-hours.", "Its runs, timed or not, include those on the perfect crystal."]}}